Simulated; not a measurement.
{"formula": "La4GaTe3", "space_group": "P2/c", "property": "electric field gradients and quadrupole couplings", "method": {"name": "r²SCAN+rVV10", "program": "dft", "known_error": "In our tests on 74 crystals, 83 quadrupole couplings of various elements lay typically 10% from the measured ones, and within 25% four times in five, though small ones can be far off."}, "notes": ["The gradients are for atoms at rest. Vzz is the tensor's principal value of largest size. A coupling is the size of eQVzz/h, for the isotope's tabulated quadrupole moment Q (Stone, IAEA, INDC(NDS)-0833, 2021). A site's number counts its element's sites in the structure's order.", "Spin–orbit coupling is left out, which can move the gradients at and beside Te. In our tests it moved some heavy elements' by next to nothing, and Bi's in Bi₂Se₃ by over half."], "caution": "Some of these results are doubtful; see the notes after them.", "values": {"sites": {"La1": {"Vzz_1e21_V_per_m2": 3.24, "asymmetry": 0.38, "isotope": "139La", "quadrupole_coupling_size_MHz": 16.1, "highest_NQR_line_MHz": 3.41}, "La2": {"Vzz_1e21_V_per_m2": -3.43, "asymmetry": 0.1, "isotope": "139La", "quadrupole_coupling_size_MHz": 17.1, "highest_NQR_line_MHz": 3.66}, "Ga": {"Vzz_1e21_V_per_m2": 0.45, "asymmetry": 0.53, "Vzz_axis": "at 78° to its shortest bond (to La)", "isotope": "69Ga", "quadrupole_coupling_size_MHz": 1.88, "highest_NQR_line_MHz": 0.982}, "Te1": {"Vzz_1e21_V_per_m2": 1.73, "asymmetry": 0.58}, "Te2": {"Vzz_1e21_V_per_m2": -6.23, "asymmetry": 0.02}, "Te3": {"Vzz_1e21_V_per_m2": 5.44, "asymmetry": 0.36}}}, "structure": {"cell": {"a": 7.922, "b": 9.12, "c": 7.851, "beta": 109.46}, "sites": [["La", "4g", 0.2334, 0.1162, 0.0009], ["La", "4g", 0.2392, 0.3618, 0.4878], ["Ga", "2e", 0, 0.1277, 0.25], ["Te", "2e", 0, 0.6234, 0.25], ["Te", "2f", 0.5, 0.3779, 0.25], ["Te", "2f", 0.5, 0.8741, 0.25]], "relaxed_in": "r²SCAN+rVV10", "starting_structure": "a calculated one from the Alexandria database"}, "ground_state": {"method": "r²SCAN+rVV10", "program": "dft", "energy_above_hull_meV_per_atom": 10, "magnetic_order": "none"}, "notes_on_the_results": {"notes": ["At Ga, a coarser mesh of k-points changes the gradient by 17%.", "By Löwdin's projections, Ga's p orbital along the axis of Vzz holds 0.86 electrons, and the two across it 0.88 each on average. These counts move charge from anions to cations, so they compare only between sites with like neighbours, and to about 0.03 electron. In our tests an imbalance of under 0.2 electron followed the gradient poorly.", "At La1, La2, Te1, Te2 and Te3, a coarser mesh of k-points may change the gradient by up to a quarter, or by 0.04 × 10²¹ V/m² where it is small."]}, "run_times": {"this_property": ["r²SCAN+rVV10 single point with electric field gradients, 2 runs (16 atoms): 33 s (180 k-points) and 50 s (384 k-points) on 16 vCPUs (AMD EPYC).", "r²SCAN+rVV10 single point (16 atoms, 180 k-points): 60 s on 16 vCPUs (AMD EPYC).", "Together these used 38 vCPU-minutes."]}}